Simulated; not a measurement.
{"formula": "CsTl2MnBr5", "space_group": "I4/mcm", "property": "electric field gradients and quadrupole couplings", "method": {"name": "r²SCAN+U+rVV10 (U = 1.7 eV on Mn)", "program": "dft", "known_error": "In our tests on 74 crystals, none a known magnet or with a U, 83 quadrupole couplings lay typically 10% from the measured ones, but small ones can be far off, and in four salts with nearly degenerate d orbitals Fe's Mössbauer splittings were mostly 1.6 to 3 times too large."}, "notes": ["The gradients are for atoms at rest. Vzz is the tensor's principal value of largest size. A coupling is the size of eQVzz/h, for the isotope's tabulated quadrupole moment Q (Stone, IAEA, INDC(NDS)-0833, 2021). A site's number counts its element's sites in the structure's order.", "Spin–orbit coupling is left out, which can move the gradients at and beside Tl. In our tests it moved some heavy elements' by next to nothing, and Bi's in Bi₂Se₃ by over half.", "We haven't compared a gradient at Tl with measurement, so the known error doesn't cover it.", "The gradients are those of the magnetic state, whose order, uneven filling of the orbitals or slight distortion can give a site a gradient or an asymmetry that the structure's symmetry forbids. Where it makes a site's atoms differ, the largest is given. An NQR line leaves out the hyperfine field of that order, which would split it.", "The remaining notes are on the crystal's structure and ground state.", "In our tests on five chlorides and bromides, the gap in r²SCAN with a U was up to 1.5 eV too narrow.", "With spin–orbit coupling a gap in r²SCAN+U+rVV10 is usually too narrow, so it needn't be nearer the real one than the gap without.", "r²SCAN+U+rVV10 can choose the wrong magnetic order, or give one to a crystal that really has none."], "values": {"sites": {"Cs": {"Vzz_1e21_V_per_m2": -1.51, "asymmetry": 0.0, "isotope": "133Cs", "quadrupole_coupling_size_MHz": 0.125, "highest_NQR_line_MHz": 0.027}, "Tl": {"Vzz_1e21_V_per_m2": -8.02, "asymmetry": 0.34}, "Mn": {"Vzz_1e21_V_per_m2": -1.79, "asymmetry": 0.0, "isotope": "55Mn", "quadrupole_coupling_size_MHz": 14.3, "highest_NQR_line_MHz": 4.29}, "Br1": {"Vzz_1e21_V_per_m2": -7.58, "asymmetry": 0.0, "Vzz_axis": "along c", "isotope": "79Br", "quadrupole_coupling_size_MHz": 56.6, "highest_NQR_line_MHz": 28.3}, "Br2": {"Vzz_1e21_V_per_m2": 16.0, "asymmetry": 0.09, "Vzz_axis": "towards a neighbouring Mn", "isotope": "79Br", "quadrupole_coupling_size_MHz": 119, "highest_NQR_line_MHz": 59.7}}}, "structure": {"cell": {"a": 8.842, "c": 15.357}, "sites": [["Cs", "4a", 0, 0, 0.25], ["Tl", "8h", 0.1552, 0.6552, 0], ["Mn", "4b", 0, 0.5, 0.25], ["Br", "4c", 0, 0, 0], ["Br", "16l", 0.1548, 0.6548, 0.353]], "relaxed_in": "r²SCAN+U+rVV10 (U = 1.7 eV on Mn)", "starting_structure": "a calculated one from the Alexandria database"}, "ground_state": {"method": "r²SCAN+U+rVV10", "program": "dft", "energy_above_hull_meV_per_atom": 23, "magnetic_order": "antiferromagnetic"}, "notes_on_the_results": {"notes": ["By Löwdin's projections, Br1's p orbital along the axis of Vzz holds 1.87 electrons, and the two across it 1.78 each on average; Br2's p orbital along the axis of Vzz holds 1.75 electrons, and the two across it 1.85 each on average. These counts move charge from anions to cations, so they compare only between sites with like neighbours, and to about 0.03 electron. In our tests an imbalance of under 0.2 electron followed the gradient poorly."]}, "run_times": {"this_property": ["r²SCAN+U+rVV10 single point with electric field gradients (18 atoms, 75 k-points, spin-polarised): 26 s on 16 vCPUs (AMD EPYC).", "r²SCAN+U+rVV10 single point (18 atoms, 75 k-points, spin-polarised): 30 s on 16 vCPUs (AMD EPYC).", "Together these used 15 vCPU-minutes."]}}